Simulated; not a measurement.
{"formula": "SrPb5Te6", "space_group": "C2/m", "property": "relaxed structure and formation energy", "method": {"name": "r²SCAN+rVV10", "program": "dft"}, "notes": ["A learned potential took the relaxation's first steps, and DFT finished it. No distortion of lower symmetry was looked for, except any that an order of spins or orbitals brings, so the crystal may be unstable against one.", "The values with spin–orbit coupling rest on a further run, with no atom moved. All the others leave it out. In our tests on four compounds of Pb, formation energies lay 0.12 eV per atom below measured enthalpies on average without the coupling, and 0.03 below with it.", "The hull is built from a list of measured and predicted phases of these elements, in the same method. Most of those were relaxed by a learned potential and then loosely by DFT, which in a few left the potential's cell as it was.", "Without spin–orbit coupling, which lowers free atoms of Tl, Pb, Bi and Po, the cohesive energy is too high.", "A label such as Pb1 counts that element's sites, in the structure's order.", "The formation energy is relative to fcc Sr (ferromagnetic in r²SCAN+rVV10, unlike the real metal; the moments lower that metal by about 8 meV per Sr atom), fcc Pb and trigonal Te.", "Our list of phases has no other structure of this formula, so none was compared.", "Without spin–orbit coupling, the gap in r²SCAN+rVV10 of a compound of Pb, Bi or Po can be far wider than the real one, as it is in PbTe and Bi₂Te₃.", "With spin–orbit coupling a gap in r²SCAN+rVV10 is usually too narrow, so it needn't be nearer the real one than the gap without."], "values": {"formation_energy_eV_per_atom": -0.737, "energy_above_hull_meV_per_atom": 11, "cohesive_energy_eV_per_atom": 3.44, "band_gap_eV": 1.36, "gap_is_direct": true, "least_direct_gap_eV": 1.36, "density_g_per_cm3": 7.52, "volume_Å3_per_atom": 34.75, "magnetic_order": "none", "formation_energy_with_spin_orbit_eV_per_atom": -0.657, "band_gap_with_spin_orbit_eV": 0.55, "least_direct_gap_with_spin_orbit_eV": 0.56, "dimensions_of_bonding": 3, "is_polar": false, "nearest_neighbours_Å": {"Pb–Te": 3.23, "Sr–Te": 3.29}, "neighbours": {"Sr": "6 Te (2 at 3.29 and 4 at 3.30 Å) [SrTe₆ octahedron]", "Pb1": "6 Te (2 at 3.23 and 4 at 3.27 Å) [PbTe₆ octahedron]", "Pb2": "6 Te (2 at 3.25 and 4 at 3.26 Å) [PbTe₆ octahedron]", "Pb3": "6 Te (2 at 3.24, 2 at 3.26 and 2 at 3.27 Å) [PbTe₆ octahedron]", "Te1": "5 Pb (1 at 3.23, 2 at 3.25 and 2 at 3.26 Å) and 1 Sr at 3.29 Å", "Te2": "5 Pb (1 at 3.24, 2 at 3.26 and 2 at 3.27 Å) and 1 Sr at 3.30 Å"}, "lowest_mixture_of_other_formulas": [{"formula": "PbTe", "space_group": "Fm-3m", "share_of_atoms": 0.833, "formation_energy_eV_per_atom": -0.489, "structure_is_from": "the Materials Project"}, {"formula": "SrTe", "space_group": "Fm-3m", "share_of_atoms": 0.167, "formation_energy_eV_per_atom": -2.04, "structure_is_from": "the Materials Project"}], "energy_above_that_mixture_meV_per_atom": 11}, "structure": {"cell": {"a": 7.994, "b": 13.847, "c": 7.99, "beta": 109.46}, "sites": [["Sr", "2a", 0, 0, 0], ["Pb", "2d", 0, 0.5, 0.5], ["Pb", "4g", 0, 0.3333, 0], ["Pb", "4h", 0, 0.1658, 0.5], ["Te", "4i", 0.2538, 0, 0.7493], ["Te", "8j", 0.2473, 0.3313, 0.7477]], "relaxed_in": "r²SCAN+rVV10", "before_relaxation": {"source": "a calculated one from the Alexandria database", "space_group": "C2/m", "cell": {"a": 8.077, "b": 13.98, "c": 8.066, "beta": 109.49}, "sites": [["Sr", "2a", 0, 0, 0], ["Pb", "2d", 0, 0.5, 0.5], ["Pb", "4g", 0, 0.3334, 0], ["Pb", "4h", 0, 0.1659, 0.5], ["Te", "4i", 0.2533, 0, 0.7488], ["Te", "8j", 0.2476, 0.3314, 0.7481]]}}, "notes_on_the_results": {"notes": ["Through its 6 Te, Sr shares edges with 12 Pb, and corners with 6 Pb. Through their 6 Te, Pb1 and Pb3 each share edges with 2 Sr and 10 Pb, and corners with 2 Sr and 4 Pb (Pb–Te–Pb 179°). Through its 6 Te, Pb2 shares edges with 3 Sr and 9 Pb, and corners with 6 Pb (Pb–Te–Pb 179°).", "The relaxed crystal is itself among the listed phases, one from Alexandria.", "No moments survive from a start with parallel spins.", "The band gap is direct, at the zone-boundary point k = (0, 1, 0). Here k is in the reciprocal axes of the conventional cell."], "on_the_method": {"known_error": "On compounds with a large volume per atom in our tests, it missed measured formation enthalpies by 0.06 eV per atom and volumes by 1.7% on average. Its competing phases and elements may have used any of our builds. Put on one zero, their energies agreed within 0.13 meV per atom in nine of ten, but about one magnetic run in fifty ended in another state."}}, "run_times": {"relaxation_and_ground_state": ["The learned potential PET-MAD, first guess at the structure, which DFT may not use (12 atoms): 13 s on 4 vCPUs (AMD EPYC).", "r²SCAN+rVV10 single point, 2 runs (12 atoms): 21 s (20 k-points) and 33 s (3×3×3 k-mesh, spin-polarised) on 4 vCPUs (Intel Xeon).", "r²SCAN+rVV10 single point (12 atoms, 96 k-points): 10 s on 16 vCPUs (Intel Xeon).", "r²SCAN+rVV10 relaxation (12 atoms, 3×3×3 k-mesh, 5 steps): 12 s on 16 vCPUs (Intel Xeon).", "r²SCAN+rVV10 single point with band energies, 2 runs (12 atoms, 3×3×3 k-mesh): 16 s (bands at 50 k-points) and 31 s (bands at 80 k-points) on 16 vCPUs (Intel Xeon).", "r²SCAN+rVV10 single point with band energies, 3 runs (12 atoms, 3×3×3 k-mesh): from 19 s (bands at 15 k-points) to 32 s (bands at 11 k-points) on 4 vCPUs (Intel Xeon), summing to 80 s.", "r²SCAN+rVV10+SOC single point with band energies, 2 runs (12 atoms, 20 k-points): 26 s (bands at 10 k-points) and 74 s (with a search for the band edges over many further k-points) on 16 vCPUs (Intel Xeon).", "Together these used 55 vCPU-minutes."]}}